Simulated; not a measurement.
{"step": "WOBr* → WBr* + O*", "face": "W(110)", "about": "Part of a network of reactions for the thermal atomic layer deposition of W on itself. The slab was cut from the crystal at rev-vdW-DF2's lattice (a = 3.172 Å), and is 6.7 Å thick, with its lowest 50% of atoms held. In rev-vdW-DF2's tests of this slab with Cl, CO and an adatom, a finer k-mesh than the energies' moved an energy of adsorption by up to 0.04 eV (2.1%), a wider cell (where the site was the same) by 0.010 eV (0.5%), and more held layers by 0.02 eV (0.8%), where the percentages are of those energies' mean size.", "method": "Plane-wave PAW DFT in our DFT code. rev-vdW-DF2 made the structures and vibrations, from starts that learned potentials proposed, and r²SCAN+rVV10, optB88-vdW and RPBE are single points on those structures. optB88-vdW is close kin to rev-vdW-DF2, so their agreement shows little, and RPBE has no dispersion, so it binds large fragments too weakly. A star marks what is adsorbed. Each fragment is alone in its cell on a clean face, where a film that grows is crowded and rough. Energies are electronic, with no zero-point energy unless they say so. The slab is W64, with its lowest 32 atoms held, in a cell of 1.14 nm² by 25 Å, with a dipole correction. Its k-mesh is 3×3 for structures and 3×3 for energies, which are extrapolated from a Gaussian smearing of 0.2 eV. Each energy had a search for lower electronic states. rev-vdW-DF2's also tested for a magnet, and the other methods have spin only where it found one. Wavenumbers are with the slab held still, so by the reduced mass the stretch of a bond to one of its atoms is too low, by up to about half where that atom is much the lighter. Reactants and products are each at their lowest found, and apart, from runs that aren't among those timed here. Atoms count as bonded within 1.22 times the sum of their covalent radii plus 0.1 Å, and hollows of different stacking aren't told apart.", "search": "The learned potential PET-MAD began 18 scans and 40 guesses with the bonds half made, and refined the lowest, which it also tried at 24 other places. Another learned potential climbed from 32 copies of the lowest tops. DFT tried 4 of the lowest paths, and a lower one may exist. Moves between sites and conformers are taken to be faster than the step. One calculator jumped between all these structures, which is the likely cause of any warning on its trajectory's energy.", "known_errors": ["Against 15 barriers of small molecules on Ru, Rh, Ir and NiAl, derived from measurements (three are those of functionals that match molecular beams, one of them RPBE), the mean absolute error was 0.41 eV (46% of the mean size) in rev-vdW-DF2, 0.50 (55%) in r²SCAN+rVV10, 0.35 (39%) in optB88-vdW and 0.16 (18%) in RPBE. On average rev-vdW-DF2 put the 7 from the gas 0.56 eV (77%) too low, the 5 splittings on the surface 0.29 eV (31%) too low and the 3 recombinations 0.28 eV (22%) too high. In rev-vdW-DF2, 29 differences between them of over 0.2 eV (0.87 on average) were 58% off, and 86% had the right sign. So rev-vdW-DF2 missed our pass mark (0.2 eV and 25%, with differences under 50% off and 85% right in sign). RPBE met it. Trends between faces are barely tested. No measured case had a halogen, a precursor or a large ligand, or was on Mo or a silicide.", "In all 26 whole reactions that were checked against tabulated enthalpies (of metal halides, carbonyls and RuO₄), all four methods put the way from the gaseous precursor to the film too far uphill, by a mean 1.6 to 1.9 eV a molecule (47% to 57% of the mean size). Their spread doesn't show this error, and how it's shared among the steps is unknown.", "A random 162 steps were searched again on PET-MAD alone, about three times as hard and from another seed. In rev-vdW-DF2 its top was over 0.1 eV lower (about 14% of a typical barrier) in 24, and that much higher in 11. Only 10 of the lower ones were converged saddles that lead to the products, and those were at most 0.5 eV lower.", "As a test of the program alone, VASP made r²SCAN+rVV10 single points on the same structures for 1099 steps of smaller fragments without spin. Its barriers differed from our DFT code's by a mean 0.004 eV (0.6% of their mean size), and by at most 0.03."], "outcome": "The top is a saddle that was converged on DFT's forces, with a negative curvature along its mode. DFT relaxations from its two sides gave the structures before and after it. Those could stop at 0.05 eV/Å, so either may be a shelf and no true minimum.", "top_above_the_reactants_eV": {"rev-vdW-DF2": 1.04, "r²SCAN+rVV10": 0.99, "optB88-vdW": 1.08, "RPBE": 1.29, "range": "0.30 eV, 27% of their mean size (0.09 eV without RPBE)"}, "reaction_energy_eV": {"rev-vdW-DF2": 0.12, "r²SCAN+rVV10": -0.02, "optB88-vdW": 0.12, "RPBE": -0.02, "range": "0.14 eV, of values near zero (0.14 eV without RPBE)", "signs": "too near zero to tell"}, "rates": {"about": "By transition-state theory, at kT/h over the highest in free energy of the top and the two sides, with no tunnelling, diffusion or count of equivalent paths. Where two fragments meet, a constant is per site, and is to be multiplied by both coverages. The adsorbate's atoms vibrate harmonically on a rigid slab, with imaginary modes and those under 50 cm⁻¹ raised to that, which understates the entropy of what is loosely bound.", "°C": [200, 300, 400], "forward": {"rev-vdW-DF2_zero_point_change_to_the_top_eV": -0.02, "rev-vdW-DF2_prefactor_over_the_top_at_300_°C_per_s": "2.2e+12", "log10_rate_constant_per_s": {"rev-vdW-DF2": [1.5, 3.4, 4.8], "r²SCAN+rVV10": [2.0, 3.9, 5.1], "optB88-vdW": [1.0, 3.0, 4.4], "RPBE": [-1.2, 1.2, 2.9], "range": [3.2, 2.7, 2.2], "range_without_RPBE": [1.0, 0.9, 0.7]}}, "backward": {"rev-vdW-DF2_zero_point_change_to_the_top_eV": -0.01, "rev-vdW-DF2_prefactor_over_the_top_at_300_°C_per_s": "1.4e+12", "log10_rate_constant_per_s": {"rev-vdW-DF2": [2.5, 4.2, 5.4], "r²SCAN+rVV10": [1.6, 3.5, 4.8], "optB88-vdW": [2.1, 3.9, 5.1], "RPBE": [-1.7, 0.8, 2.5], "range": [4.2, 3.4, 2.9], "range_without_RPBE": [0.9, 0.7, 0.6]}}}, "in_rev-vdW-DF2": {"apart": {"WOBr*": "W to 4 W; Br to 1 W; O to 1 W", "WBr*": "W to 4 W", "O*": "O to 3 W"}, "along_the_path": {"before": {"eV_against_the_top_on_the_structures_mesh": -0.19, "parting_W1–O3_Å": 2.1, "bonded": "W to 4 W; Br to 2 W; O to 3 W"}, "top": {"eV_against_the_top_on_the_structures_mesh": 0.0, "parting_W1–O3_Å": 2.73, "bonded": "W to 4 W; Br to 2 W; O to 3 W"}, "after": {"eV_against_the_top_on_the_structures_mesh": -0.87, "parting_W1–O3_Å": 3.5, "bonded": "W to 4 W; Br to 3 W; O to 3 W"}}, "at_the_top": {"bonds_to_the_slab_Å": {"W1–W(s)": [2.46, 2.52, 2.64, 3.43], "Br2–W(s)": [2.79, 2.83], "O3–W(s)": [2.08, 2.09, 2.16]}, "own_bonds_Å": {"W1–Br2": 2.6}, "bader_charge_e": -1.43, "bader_charges_e": {"W1": 0.2, "Br2": -0.49, "O3": -1.14}, "work_function_eV": {"clean": 5.02, "with_it": 4.48}, "d_band_centre_of_the_bonded_atoms_when_clean_eV": 0.0, "largest_move_of_a_slab_atom_Å": 0.12, "wavenumbers_cm-1": "34i 64 92 107 172 179 279 336 448", "structure_Å": "W1 0.00 0.00 1.91; Br2 0.75 -2.43 2.43; O3 -1.12 2.42 1.33; W(s) -0.63 -1.81 0.09; W(s) -1.57 0.72 0.07; W(s) 2.20 -1.89 0.07; W(s) 1.35 0.72 -0.02; W(s) -2.47 3.34 0.05; W(s) 0.33 3.27 0.08"}}, "notes": ["Past the top further bonds part, to give W* + Br* + O*, so the path doesn't end at the equation's products, and any backward rate follows only from detailed balance."], "run_times": ["a search for a fragment's poses with the learned potential PET-MAD (67 atoms): 250 s on 16 vCPUs (AMD EPYC).", "a search for a step's saddles with the learned potential PET-MAD (67 atoms): 363 s on 16 vCPUs (Intel Xeon).", "rev-vdW-DF2 search for a saddle and its ends in our DFT code, with the learned potential PET-MAD choosing the steps, 2 runs (67 atoms): 735 to 2,434 s each on 16 vCPUs (AMD EPYC, Intel Xeon).", "rev-vdW-DF2 relaxation of a slab in our DFT code (64 atoms): 78 s on 16 vCPUs (Intel Xeon).", "rev-vdW-DF2 single point on a slab in our DFT code, with a search for lower electronic states, 3 runs (64 to 67 atoms): 122 to 332 s each on 16 vCPUs (AMD EPYC, Intel Xeon).", "r²SCAN+rVV10 single point on a slab in our DFT code, with a search for lower electronic states, 2 runs (64 to 67 atoms): 151 to 337 s each on 16 vCPUs (AMD EPYC, Intel Xeon).", "optB88-vdW single point on a slab in our DFT code, with a search for lower electronic states, 2 runs (64 to 67 atoms): 37 to 45 s each on 16 vCPUs (AMD EPYC).", "RPBE single point on a slab in our DFT code, with a search for lower electronic states, 2 runs (64 to 67 atoms): 29 to 103 s each on 16 vCPUs (AMD EPYC, Intel Xeon).", "searches for saddles and their ends with a learned potential, and not DFT (67 atoms): 11 s on one shared H100.", "rev-vdW-DF2 force constants of an adsorbate by finite differences in our DFT code (67 atoms): 622 s on 16 vCPUs (Intel Xeon)."]}